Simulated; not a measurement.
{"material": "amorphous SiO₂/largely crystalline HfO₂ with an oxide layer of 75% Po and 25% Ra", "family": "dipole layers between amorphous silica and largely crystalline hafnia", "design": {"dopant": "Ra", "codopant": "Po", "share": 75}, "added_cations_1e14_per_cm2": {"Po": 5.44, "Ra": 1.81}, "method": "Learned potentials made this structure. NEP89 quenched the two films, and PET-MAD relaxed them, and then, with every mass set to 25 u, melted the middle of the stack at 5000 K, held it at 3200 K for 4.5 ps, cooled it to 1400 K in 9 ps and then to 100 K, and relaxed it. r²SCAN at 500 eV (PAW, Γ point, dipole correction) then relaxed it for up to 12 steps, towards 0.12 eV/Å. Atoms tagged 0 stayed where the potentials put them, and those tagged 2 moved as one body. The undoped stacks' and crystalline oxides' values were calculated beforehand in the DFT code, with the same PAW files. A threshold shift is the vacuum step of a blank, which is the same stack with a layer of HfO₂, less this stack's.", "check_against_measurements": "This method missed its check: for six elements, differences between mean shifts were 0.32 V off, where 0.25 was allowed and predicting no change gives 0.44. That supports a large change's direction, and not its size. The other quantities are unchecked. No measured shift was compared for Po. No measured shift was compared for Ra.", "limits": "There is no silicon channel, gate metal or fixed charge, and the layer was put at the interface by hand. The potentials have no explicit long-range electrostatics. PET-MAD's energies favour large dipoles more than r²SCAN's do, so it probably exaggerates differences between layers. The slab's free faces can set its gap. The melt's height is fixed by an assumed volume for each oxide, which the added thickness mostly repeats.", "note": "This is one small glass. Its step scatters from glass to glass by 0.6 to 1.2 V, depending on the layer, so only the mean of many is a prediction. A state's shares are as the DFT code divides it among the atoms, and another division would give other shares.", "zero_of_the_shifts": "The blank only adds HfO₂ to HfO₂, which should shift nothing, yet its vacuum step lies 0.26 ± 0.05 V from that of the stack with no layer, for an unknown cause. So the zero of these shifts is unsure by about that much, and those from the blank were mostly more negative than the measured ones.", "threshold_shift_of_all_cells_V": {"mean": -1.266, "standard_error": 0.074, "cells": 126, "mean_from_the_stack_with_no_layer": -0.997}, "r2SCAN": {"vacuum_step_hafnia_less_silica_eV": 0.201, "slab_gap_eV": 2.694, "highest_filled_state_shares": {"Si": 0.0, "O": 0.95, "Hf": 0.04, "Po": 0.0, "Ra": 0.0}, "lowest_empty_state_shares": {"Si": 0.02, "O": 0.52, "Hf": 0.03, "Po": 0.42, "Ra": 0.0}, "threshold_shift_V": -2.067, "largest_force_left_eV_per_angstrom": 0.671, "dopants": {"Po": {"effective_coordination_number": 3.73, "oxygen_bond_angstrom": 2.079, "share_of_its_oxygens_on_Si": 0.32, "share_of_its_oxygens_on_Hf": 0.59}, "Ra": {"effective_coordination_number": 8.02, "oxygen_bond_angstrom": 2.912, "share_of_its_oxygens_on_Si": 0.11, "share_of_its_oxygens_on_Hf": 0.83}}, "Si_O_Si_bridges": 43, "oxygens_on_one_Si": 10, "O_O_bonds": 0}, "structure_from_the_learned_potentials": {"cell_angstrom": [10.5, 10.5, 30.0], "elements": "Si O O O O Si O Si O O O O O O O O Si O O O O Si Si O Si Si Si Si O O O O O O O O O Si O O O Si Si O O O Si O Si Si Si Si O O Si O O O O O O O Si Si O O Si Si O Si O O O O O O O Hf O O O O O O Hf Hf Hf Hf Hf Hf Hf O O Hf Hf Hf Hf Hf Hf Hf Hf Hf Hf O O O O O Hf O O O Hf O O Hf O O O O O O O O O O O O O Hf O O Hf O O O O O Hf O O O O O Po O O O O Po Po Po O Po Po O O O O Ra O O Ra O O O", "tags": "0000011001100101111111111000100010000001101111100111010010010100111111102211121211121211122221211111122122122111212211122212221222112222111221121111111111111111111111", "positions_angstrom": [[9.438, 1.567, 7.506], [3.667, 6.087, 7.665], [10.252, 8.343, 5.886], [7.912, 2.169, 7.659], [0.241, 3.894, 8.787], [9.033, 9.546, 11.865], [4.551, 5.609, 11.907], [0.986, 3.529, 7.414], [6.335, 0.138, 7.42], [7.093, 5.687, 11.487], [5.416, 1.431, 15.077], [3.45, 8.221, 9.189], [4.907, 9.695, 5.529], [2.098, 1.806, 13.408], [9.073, 8.654, 8.385], [0.181, 7.516, 18.566], [1.274, 6.55, 11.114], [6.317, 3.107, 11.516], [0.198, 5.3, 11.158], [6.021, 2.833, 20.935], [5.254, 1.931, 17.764], [5.734, 6.509, 11.234], [0.771, 1.622, 14.381], [3.972, 7.231, 14.226], [9.872, 4.807, 9.814], [6.342, 1.71, 7.776], [2.511, 9.424, 8.599], [1.383, 8.343, 6.089], [0.689, 2.774, 15.475], [2.467, 2.821, 7.536], [5.47, 8.047, 7.469], [5.261, 2.635, 6.96], [1.954, 5.39, 14.703], [9.355, 0.16, 6.725], [1.267, 4.969, 6.74], [10.402, 2.577, 6.65], [9.43, 6.233, 9.126], [3.481, 10.419, 5.94], [10.253, 1.352, 8.9], [1.787, 10.29, 9.714], [5.446, 6.578, 9.637], [2.72, 5.62, 6.419], [3.488, 4.822, 10.989], [8.645, 3.927, 10.421], [5.822, 1.773, 9.33], [5.74, 7.945, 11.941], [2.083, 9.579, 14.883], [7.583, 8.795, 6.14], [6.082, 9.27, 6.605], [5.133, 2.57, 10.53], [2.525, 2.27, 11.921], [9.552, 7.76, 9.644], [2.229, 6.995, 5.655], [10.039, 0.031, 11.087], [9.071, 9.065, 6.796], [2.196, 9.582, 5.37], [3.071, 10.041, 16.065], [1.453, 8.596, 7.695], [3.56, 4.339, 5.752], [8.62, 8.323, 10.849], [3.37, 10.364, 7.581], [0.584, 7.768, 10.292], [4.518, 7.212, 8.478], [3.714, 2.834, 6.439], [0.854, 0.12, 14.999], [9.204, 6.436, 13.46], [7.578, 4.152, 11.647], [2.334, 6.861, 14.146], [7.716, 10.257, 12.479], [0.575, 0.767, 10.138], [4.276, 3.842, 9.959], [3.457, 1.497, 5.509], [0.388, 9.79, 22.603], [3.892, 2.017, 22.812], [1.807, 6.912, 12.587], [0.295, 1.932, 19.192], [4.594, 9.731, 18.442], [7.391, 0.544, 24.192], [6.674, 6.242, 20.313], [7.387, 9.79, 22.605], [2.85, 5.782, 17.212], [7.668, 4.899, 17.99], [9.384, 5.528, 19.974], [5.639, 6.951, 24.623], [7.681, 1.246, 20.616], [3.89, 0.543, 24.191], [1.637, 4.276, 16.598], [7.35, 8.16, 20.178], [3.759, 9.075, 20.2], [2.139, 8.382, 23.088], [9.14, 3.135, 23.108], [9.138, 4.509, 24.577], [2.141, 1.694, 24.627], [0.354, 7.117, 20.468], [5.64, 8.381, 23.088], [0.89, 0.993, 20.825], [4.803, 0.095, 16.739], [9.35, 6.216, 17.715], [7.473, 4.504, 20.235], [3.176, 5.525, 19.122], [6.973, 3.141, 17.266], [7.389, 5.801, 24.202], [3.889, 5.801, 24.202], [5.67, 9.118, 15.618], [9.139, 6.95, 24.623], [5.638, 9.755, 24.555], [2.896, 9.667, 13.453], [2.137, 4.509, 24.576], [5.64, 3.133, 23.108], [9.91, 1.716, 13.493], [7.284, 10.164, 19.516], [1.882, 2.816, 21.034], [0.389, 5.8, 24.201], [1.992, 8.231, 20.967], [3.887, 4.541, 22.622], [0.39, 0.544, 24.191], [8.168, 3.854, 13.132], [5.829, 4.275, 15.906], [9.858, 8.951, 13.15], [0.388, 4.542, 22.621], [5.639, 4.509, 24.576], [7.39, 4.543, 22.622], [9.446, 0.494, 20.788], [0.39, 2.019, 22.812], [9.142, 9.754, 24.556], [2.138, 6.95, 24.621], [4.019, 1.735, 11.442], [3.89, 7.264, 22.806], [0.388, 7.264, 22.804], [9.14, 8.38, 23.088], [5.552, 8.656, 21.01], [1.587, 8.039, 15.004], [2.141, 3.133, 23.108], [9.14, 1.693, 24.63], [7.389, 7.264, 22.805], [7.391, 2.019, 22.813], [3.213, 3.007, 16.017], [1.588, 5.492, 20.323], [0.332, 3.837, 19.922], [5.642, 1.693, 24.63], [2.14, 9.756, 24.556], [7.698, 2.485, 19.006], [0.243, 4.614, 18.056], [3.885, 9.789, 22.603], [7.944, 1.343, 14.125], [9.973, 5.131, 15.889], [2.665, 3.885, 12.028], [8.433, 10.228, 15.268], [2.483, 3.531, 18.537], [10.06, 4.722, 13.928], [4.884, 9.006, 13.559], [8.443, 8.176, 14.432], [3.908, 7.315, 19.242], [4.59, 3.265, 14.665], [4.13, 2.498, 19.502], [2.489, 0.175, 20.023], [9.186, 8.183, 20.992], [1.331, 1.972, 10.898], [2.505, 5.876, 10.273], [9.618, 10.23, 17.758], [7.873, 7.634, 18.337], [8.183, 2.248, 16.051], [5.528, 6.877, 17.152], [4.903, 4.384, 19.152], [9.054, 3.196, 21.018], [9.257, 7.733, 16.18]]}, "structure_after_r2SCAN": {"cell_angstrom": [10.5, 10.5, 30.0], "elements": "Si O O O O Si O Si O O O O O O O O Si O O O O Si Si O Si Si Si Si O O O O O O O O O Si O O O Si Si O O O Si O Si Si Si Si O O Si O O O O O O O Si Si O O Si Si O Si O O O O O O O Hf O O O O O O Hf Hf Hf Hf Hf Hf Hf O O Hf Hf Hf Hf Hf Hf Hf Hf Hf Hf O O O O O Hf O O O Hf O O Hf O O O O O O O O O O O O O Hf O O Hf O O O O O Hf O O O O O Po O O O O Po Po Po O Po Po O O O O Ra O O Ra O O O", "tags": "0000011001100101111111111000100010000001101111100111010010010100111111102211121211121211122221211111122122122111212211122212221222112222111221121111111111111111111111", "positions_angstrom": [[9.438, 1.567, 7.506], [3.667, 6.087, 7.665], [10.252, 8.343, 5.886], [7.912, 2.169, 7.659], [0.241, 3.894, 8.787], [9.011, 9.574, 11.842], [4.658, 5.578, 11.905], [0.986, 3.529, 7.414], [6.335, 0.138, 7.42], [7.181, 5.642, 11.335], [5.605, 1.358, 14.848], [3.45, 8.221, 9.189], [4.907, 9.695, 5.529], [2.118, 1.872, 13.377], [9.073, 8.654, 8.385], [0.459, 7.557, 18.398], [1.29, 6.564, 11.142], [6.349, 3.082, 11.484], [0.255, 5.286, 11.136], [6.337, 2.809, 20.803], [5.463, 1.935, 17.692], [5.828, 6.503, 11.23], [0.834, 1.757, 14.397], [3.959, 7.276, 14.129], [9.9, 4.812, 9.821], [6.342, 1.71, 7.776], [2.511, 9.424, 8.599], [1.383, 8.343, 6.089], [0.821, 2.997, 15.413], [2.467, 2.821, 7.536], [5.47, 8.047, 7.469], [5.261, 2.635, 6.96], [1.835, 5.554, 14.818], [9.355, 0.16, 6.725], [1.267, 4.969, 6.74], [10.402, 2.577, 6.65], [9.43, 6.233, 9.126], [3.481, 10.419, 5.94], [10.253, 1.352, 8.9], [1.791, 10.291, 9.713], [5.448, 6.614, 9.647], [2.72, 5.62, 6.419], [3.546, 4.858, 10.991], [8.717, 3.858, 10.405], [5.812, 1.761, 9.319], [5.946, 7.848, 12.058], [2.165, 9.754, 15.022], [7.583, 8.795, 6.14], [6.082, 9.27, 6.605], [5.141, 2.582, 10.51], [2.536, 2.314, 11.9], [9.568, 7.759, 9.646], [2.229, 6.995, 5.655], [10.041, 0.052, 11.081], [9.071, 9.065, 6.796], [2.196, 9.582, 5.37], [3.04, 10.192, 16.303], [1.453, 8.596, 7.695], [3.56, 4.339, 5.752], [8.642, 8.324, 10.846], [3.37, 10.364, 7.581], [0.599, 7.762, 10.283], [4.518, 7.212, 8.478], [3.714, 2.834, 6.439], [0.91, 0.286, 15.086], [9.589, 6.506, 13.313], [7.623, 4.117, 11.588], [2.316, 6.966, 14.169], [7.691, 10.292, 12.403], [0.585, 0.784, 10.14], [4.305, 3.867, 9.939], [3.457, 1.497, 5.509], [0.8, 9.85, 22.44], [4.305, 2.076, 22.648], [1.822, 6.991, 12.594], [0.722, 1.96, 19.0], [5.026, 9.677, 18.254], [7.803, 0.604, 24.029], [7.044, 6.242, 20.265], [7.799, 9.85, 22.442], [3.413, 5.721, 17.058], [7.884, 4.883, 18.03], [9.765, 5.544, 19.745], [6.051, 7.01, 24.46], [8.079, 1.198, 20.528], [4.303, 0.602, 24.027], [2.146, 4.236, 16.542], [7.702, 8.131, 20.05], [4.165, 9.092, 20.038], [2.552, 8.441, 22.924], [9.552, 3.194, 22.944], [9.55, 4.568, 24.414], [2.553, 1.754, 24.464], [0.73, 7.172, 20.272], [6.052, 8.44, 22.924], [1.304, 1.048, 20.651], [4.883, 0.174, 16.668], [9.553, 6.246, 17.595], [7.854, 4.523, 20.126], [3.637, 5.535, 19.011], [7.218, 3.148, 17.246], [7.801, 5.86, 24.039], [4.301, 5.861, 24.038], [5.584, 9.182, 15.372], [9.551, 7.009, 24.46], [6.05, 9.815, 24.391], [3.03, 9.939, 13.653], [2.55, 4.568, 24.413], [6.053, 3.192, 22.945], [9.968, 1.788, 13.529], [7.638, 10.146, 19.452], [2.291, 2.882, 20.842], [0.801, 5.86, 24.037], [2.366, 8.315, 20.76], [4.3, 4.6, 22.459], [0.802, 0.604, 24.028], [8.146, 3.908, 13.098], [6.063, 4.166, 15.758], [9.862, 9.044, 13.14], [0.801, 4.602, 22.458], [6.051, 4.569, 24.413], [7.802, 4.602, 22.458], [9.874, 0.515, 20.586], [0.802, 2.079, 22.649], [9.554, 9.813, 24.392], [2.55, 7.01, 24.458], [4.034, 1.761, 11.432], [4.302, 7.324, 22.643], [0.801, 7.323, 22.641], [9.552, 8.439, 22.925], [5.928, 8.68, 20.86], [1.694, 8.211, 15.017], [2.554, 3.193, 22.944], [9.553, 1.752, 24.466], [7.801, 7.323, 22.642], [7.804, 2.078, 22.65], [3.487, 2.859, 15.762], [1.944, 5.537, 20.057], [0.716, 3.879, 19.615], [6.055, 1.753, 24.467], [2.553, 9.815, 24.393], [7.996, 2.394, 18.891], [0.527, 4.676, 17.667], [4.297, 9.849, 22.44], [8.025, 1.23, 14.134], [8.97, 5.21, 15.724], [2.709, 3.924, 12.017], [8.392, 10.077, 15.225], [2.819, 3.562, 18.415], [9.927, 4.686, 14.064], [4.862, 9.048, 13.481], [8.663, 8.035, 14.436], [4.314, 7.326, 19.098], [4.907, 3.202, 14.481], [4.484, 2.493, 19.541], [3.024, 0.322, 19.9], [9.559, 8.192, 20.823], [1.36, 2.003, 10.858], [2.564, 5.933, 10.315], [9.77, 10.235, 17.684], [8.127, 7.64, 18.169], [8.325, 2.122, 16.031], [5.836, 6.884, 16.878], [5.287, 4.352, 19.048], [9.488, 3.233, 20.828], [9.726, 7.775, 16.042]]}, "run_times": ["melt and quench of 2 cells with the learned potential PET-MAD, 64 runs (166 atoms): 2,063 to 6,003 s each on 4 vCPUs (AMD EPYC, Intel Xeon).", "r²SCAN relaxation, 128 runs (166 atoms): 557 to 3,109 s each on 16 vCPUs (AMD EPYC, Intel Xeon).", "HSE06 single point, 4 runs (166 atoms): 847 to 1,569 s each on 16 vCPUs (AMD EPYC, Intel Xeon)."]}